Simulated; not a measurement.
{"formula": "Cr3Si", "space_group": "Pm-3n", "property": "relaxed structure and ground state", "method": {"name": "r²SCAN", "program": "ABINIT 10.8.3", "in_general": "The crystal is relaxed with density functional theory in ABINIT, a plane-wave PAW code, using r²SCAN, a meta-GGA functional, with spin. DFT starts from a learned potential's guess (PET-MAD or PET-OMat) where that lies near the starting structure, and from the starting structure too where the guess goes far. A few collinear magnetic orders are tried wherever a moment survives, and the relaxation keeps the starting symmetry unless such an order lowers it. All this is at 0 K, for perfectly ordered crystals, without zero-point energy, spin–orbit coupling, a Hubbard U or long-range dispersion forces. ABINIT's PAW files are the JTH set, which was made with PBE.", "caveats": ["In our tests r²SCAN made most magnetic metals' net moments too large, a few by over half. A weak moment can be several times too large, and even a large one may not be real.", "r²SCAN puts the magnetic metals Cr, Fe and Co too low in energy beside many of their compounds, so one that has been made can seem unstable, most of all where that element is among its competing phases. In our tests, the formation energies of CoSb, Co₂P, Zr₂Co, HfCo₂, FeGe, FeSi and Cr₃Si lay about 0.1 to 0.2 eV per atom above measured ones, but those of Pt's alloys with Cr or Fe (CrPt₃, FePt, FePt₃ and Fe₃Pt) lay about as far below."]}, "notes": ["r²SCAN puts the magnetic metals Cr, Fe and Co too low in energy beside many of their compounds, so one that has been made can seem unstable, most of all where that element is among its competing phases. In our tests, the formation energies of CoSb, Co₂P, Zr₂Co, HfCo₂, FeGe, FeSi and Cr₃Si lay about 0.1 to 0.2 eV per atom above measured ones, but those of Pt's alloys with Cr or Fe (CrPt₃, FePt, FePt₃ and Fe₃Pt) lay about as far below.", "In our tests r²SCAN made most magnetic metals' net moments too large, a few by over half. A weak moment can be several times too large, and even a large one may not be real."], "values": {"volume_Å3_per_atom": 11.44, "density_g_per_cm3": 6.68, "formation_energy_eV_per_atom": -0.162, "band_gap_eV": 0.0, "magnetic_order": "antiferromagnetic", "net_spin_moment_μB_per_formula_unit": 0.0, "largest_atomic_spin_moment_μB": 0.99}, "structure": {"cell": {"a": 4.506}, "sites": [["Cr", "6c", 0.25, 0, 0.5], ["Si", "2a", 0, 0, 0]], "relaxed_in": "r²SCAN", "starting_structure": "a measured one from the Crystallography Open Database", "before_relaxation": {"space_group": "Pm-3n", "cell": {"a": 4.555}, "sites": [["Cr", "6c", 0.25, 0, 0.5], ["Si", "2a", 0, 0, 0]]}}, "measured": ["Measured at an unlisted temperature: a = 4.555 Å (Arkiv foer Kemi, Mineralogi och Geologi, A 11, 1, 1933; COD 1010032). Cells that old were often given in kX units, and so may be 0.2% too short. The relaxed volume is 3.2% smaller."], "notes_on_the_results": {"notes": ["Relaxed Cr₃Si: space group Pm-3n, 8 atoms in the primitive cell, 11.44 Å³ per atom, 6.68 g/cm³", "Neighbours: Cr has 10 Cr (2 at 2.25 and 8 at 2.76 Å) and 4 Si at 2.52 Å. Si has 12 Cr at 2.52 Å [icosahedron]. The shortest Si–Si distance is 3.90 Å.", "Formation energy: −0.162 eV per atom, from antiferromagnetic bcc Cr (space group Im-3m) and Si (space group Fd-3m).", "Magnetism: antiferromagnetic, with no net moment. Spins are opposed in all of the Cr–Cr pairs at 2.25 Å and in half at 2.76 Å. The spins form alternating (111) layers, 1.3 Å apart. The moments within atomic spheres, whose radii are about 0.4 of each atom's shortest bond and so grow with it, are Cr ±0.99 μB. DFT often gives a metal weak moments that the real one lacks, so these may not be real.", "This is the lowest state found from 18 collinear starts. On the structure relaxed from parallel spins, rougher runs with fewer k-points give the states these energies in meV per Cr, by the share of Cr–Cr pairs that are opposed: this order (all at 2.24 Å, half at 2.74 Å and none at 4.48 Å), −2.9; all at 2.24 Å and none at 4.48 Å (0.6 μB on only 1/3 of the Cr), −0.8; all at 2.24 Å and 2/3 at 4.48 Å (0.7 μB on only 1/3 of the Cr), −0.5; no moments, 0. With each relaxed and with the full k-points, this state lies 6.7 meV per Cr below the state without moments.", "This order strains the crystal by up to 0.4%, which is averaged out in the structure above.", "Band gap (r²SCAN): none, so it is a metal. The density of states at the Fermi level, averaged over about 0.1 eV, is 0.58 per eV per atom."]}, "run_times": {"this_calculation": ["ABINIT, r²SCAN single point, 22 runs: from 60 s (8 atoms, 256 k-points, light settings) to 87 min (16 atoms, 128 k-points, spin-polarised, light settings) on 16 vCPUs, summing to 4.9 h.", "The learned potential PET-OMat, finite-difference Hessian to precondition DFT's relaxation, 5 runs (8 atoms): 7 to 12 s each on 4 vCPUs (AMD EPYC), summing to 47 s.", "ABINIT, r²SCAN relaxation, 5 runs (8 atoms): from 2.6 min (256 k-points, 2 steps) to 39 min (256 k-points, spin-polarised, 5 steps) on 16 vCPUs (AMD EPYC), summing to 97 min.", "ABINIT, r²SCAN single point with band energies (8 atoms, 500 k-points, bands at 155 k-points, spin-polarised): 10 min on 16 vCPUs (AMD EPYC).", "Together these used 107 vCPU-hours."]}}